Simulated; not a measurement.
{"formula": "Fe3SnC", "space_group": "Pm-3m", "property": "Bader charges", "method": {"name": "r²SCAN, with Bader's analysis of the density", "program": "our DFT code", "known_error": "In our tests on over 100 crystals, our DFT code's and VASP's mean charges of an element differed by 0.01 e in the median, and by about 0.3 e at most, in perchlorates, where our DFT code's match a calculation with all the electrons."}, "notes": ["A Bader charge is not an oxidation state: in a salt it's usually smaller, and in an alloy it also counts how the atoms share the space.", "Our own script averages the atoms' charges, and gives any maximum of the density on a bond between two like atoms of a non-metal or metalloid to those atoms.", "Electrons between the atoms, as in an electride, count as an atom's unless the density has a maximum there.", "The values leave out spin–orbit coupling.", "The remaining notes are on the crystal's structure and ground state.", "r²SCAN puts the magnetic metals Cr, Fe and Co too low in energy beside many of their compounds, so one that has been made can seem unstable, most of all where that element is among its competing phases. r²SCAN puts grey tin, the reference for Sn, about 0.1 eV per atom too far below white tin, the metal (against the real difference in Mehl et al., arXiv:2010.07168). So a metal's formation energy can be about 0.1 eV too high for each Sn atom, as our fit to measured intermetallics also finds, with a wide scatter. That changes its energy above the hull only where elemental Sn is a competing phase.", "r²SCAN can give a metal moments that are too large, or that the real one lacks, and can choose the wrong order."], "caution": "The crystal's structure or ground state is in some doubt; see the notes after the results.", "structure": {"cell": {"a": 3.929}, "sites": [["Fe", "3c", 0, 0.5, 0.5], ["Sn", "1a", 0, 0, 0], ["C", "1b", 0.5, 0.5, 0.5]], "relaxed_in": "r²SCAN", "starting_structure": "a calculated one from the Materials Project"}, "values": {"mean_charges_e": {"Fe": 0.45, "Sn": 0.06, "C": -1.42}, "mean_basin_volumes_Å3": {"Fe": 10.9, "Sn": 18.5, "C": 9.4}}, "ground_state": {"method": "r²SCAN", "program": "our DFT code", "energy_above_hull_meV_per_atom": 172, "magnetic_order": "antiferromagnetic"}, "notes_on_the_results": {"notes": ["The remaining notes are on the crystal's structure and ground state.", "In its magnetic order, a distortion strains the crystal by up to 2.7%, which is averaged out in the structure that is given."]}, "run_times": {"this_property": ["Our DFT code, r²SCAN single point with Bader charges (10 atoms, 9×9×9 k-mesh, spin-polarised): 26 s on 16 vCPUs (AMD EPYC)."]}}